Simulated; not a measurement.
{"formula": "LiTlPaCl6", "space_group": "P-31c", "property": "magnetic ordering temperature, exchange couplings and magnons", "method": {"name": "r²SCAN+rVV10 fit to collinear orders' energies, with a classical Monte Carlo", "program": "The DFT code and UppASD 6.0.2", "known_error": "Our tests had too few crystals with such spins to give its error."}, "notes": ["These values belong to the calculated collinear order, which may well not be the real one, and another order would have others.", "The couplings are from the energies of collinear orders, with the relaxed crystal held. 9 runs were made, in cells of up to 36 atoms. The k-meshes have 8 to 32 points.", "The Curie–Weiss temperature is much rougher than an ordering temperature, and can have the wrong sign where couplings compete.", "With the same couplings, quantum spins S would have mean-field and Curie–Weiss temperatures (S + 1)/S times as large as these classical ones.", "The remaining notes are on the crystal's structure and ground state.", "Few compounds of Pa have been made, so a missing competing phase is likelier than usual.", "A partly filled 5f shell has several states in r²SCAN, and a calculation can end in one that is up to 0.1 eV per atom above the lowest, with another gap and another ranking of the magnetic orders.", "r²SCAN puts the filled 5f levels of protactinium too high and the empty ones too low, so the real gap may be much wider than r²SCAN's, as it was by 1.5 to 2 eV in our tests of three dioxides.", "With spin–orbit coupling a gap in r²SCAN+rVV10 is usually too narrow, so it needn't be nearer the real one than the gap without.", "r²SCAN+rVV10 can choose the wrong magnetic order, or give one to a crystal that really has none."], "caution": "Some of these results are doubtful; see the notes after them.", "structure": {"cell": {"a": 6.762, "c": 13.63}, "sites": [["Li", "2c", "1/3", "2/3", 0.25], ["Tl", "2b", 0, 0, 0], ["Pa", "2d", "2/3", "1/3", 0.25], ["Cl", "12i", 0.0085, 0.3743, 0.1398]], "relaxed_in": "r²SCAN+rVV10", "starting_structure": "a calculated one from the Alexandria database"}, "values": {"curie_temperature_K": null}, "ground_state": {"method": "r²SCAN+rVV10", "program": "dft", "energy_above_hull_meV_per_atom": 23, "magnetic_order": "ferromagnetic", "kind_of_order_is_decided_in_this_method": false}, "notes_on_the_results": {"notes": ["Because of the f moments of Pa, none of the figures below is given as a value.", "They are fitted to E = −Σ J e·e over pairs of unit vectors, so a positive J favours parallel spins. There are 2 couplings, out to 7.9 Å, which take in those of longer bonds. The fit misses the energies by 0.00 meV per spin, where those energies span 0.07 meV per spin. The spins are Pa 1.0 μB, by the orders' net moments. Spin–orbit coupling is left out, and the functional describes the f moments of Pa badly, so what follows may be far from the truth.", "The chief couplings in meV, each with the first atom's number of such neighbours: Pa–Pa +0.01 (6 at 6.76 Å), 0.00 (6 at 7.85 Å).", "All of one atom's couplings add up to: Pa +0.11 meV.", "In the model this order is stable against every small turn, so no spiral, canting or other order lies lower.", "In a classical Monte Carlo (UppASD) it orders at 0.31 K, against 0.41 K in mean field. The Curie–Weiss temperature is +0.41 K for these classical spins.", "Magnons, by UppASD's linear spin-wave theory without anisotropy: their band is 0.30 meV wide, and the stiffness D of ħω = Dq² is 1.7 meV Å², the geometric mean of three principal values that run from 1.0 to 2.1. That is an exchange stiffness A of 0.00 pJ/m.", "The remaining notes are on the crystal's structure and ground state.", "The ground state's moments on protactinium are the spins alone, without the orbital moments that spin–orbit coupling brings. The real moments on protactinium, and their order, may be quite different, or they may vanish.", "The magnetic order is undecided, since the lowest states are too close to rank with confidence."]}, "run_times": {"this_property": ["r²SCAN+rVV10 single point, 2 runs (18 atoms, 32 k-points, spin-polarised): 42 to 50 s each on 4 vCPUs (Intel Xeon).", "r²SCAN+rVV10 single point, 7 runs (36 atoms, spin-polarised): from 16 s to 36 s (both of those: 12 k-points) on 16 vCPUs (Intel Xeon), summing to 3.2 min.", "UppASD, classical Heisenberg Monte Carlo temperature scan with the model's ground state and spin waves (2 spins and 12 couplings per cell, supercells of some thousands of spins): 17 s on 16 vCPUs (Intel Xeon).", "Together these used 61 vCPU-minutes."]}}